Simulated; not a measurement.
{"formula": "BaSr2SnS4", "space_group": "Imma", "property": "spin–orbit splittings at the band edges", "method": {"name": "r²SCAN with spin–orbit coupling", "program": "dft", "known_error": "In our tests on 11 semiconductors with no atom heavier than tellurium, r²SCAN's split-off energies were typically 5% under the measured ones (in Carrier and Wei, arXiv:cond-mat/0403409), while its gaps are usually too narrow, and its spin splittings have had only one test against measurement (Sakano et al., arXiv:1205.3005)."}, "notes": ["The bands, and so the gap, were made self-consistent with spin–orbit coupling, with no atom moved.", "The crystal has an inversion, which with time reversal keeps every level twofold, so no band's spins are split.", "Coordinates of k are in the reciprocal axes of the conventional cell.", "The remaining notes are on the crystal's structure and ground state.", "The gap in r²SCAN+rVV10 is typically 20 to 30% too narrow, by our tests."], "values": {"r²SCAN_gap_without_the_coupling_eV": 2.28, "r²SCAN_gap_with_the_coupling_eV": 2.28, "valence_top_at": "zone-boundary point k = (0.5, 0, 0.5)", "conduction_bottom_at": "Γ", "valence_spin_splitting_meV": 0, "valence_spin_splitting_coefficient_α_eV_Å": 0, "conduction_spin_splitting_meV": 0, "conduction_spin_splitting_coefficient_α_eV_Å": 0}, "structure": {"cell": {"a": 8.586, "b": 8.603, "c": 12.142}, "sites": [["Ba", "4c", 0.25, 0.25, 0.25], ["Sr", "4a", 0, 0, 0], ["Sr", "4d", 0.25, 0.25, 0.75], ["Sn", "4b", 0, 0, 0.5], ["S", "8h", 0, 0.0102, 0.7491], ["S", "8i", 0.2484, 0.25, 0.505]], "relaxed_in": "r²SCAN+rVV10", "starting_structure": "a calculated one from the Alexandria database"}, "ground_state": {"method": "r²SCAN+rVV10", "program": "dft", "energy_above_hull_meV_per_atom": 86, "magnetic_order": "none"}, "notes_on_the_results": {"notes": ["Without the coupling, neither edge is a threefold level that lies clear of the other bands, so no split-off energy is given."]}, "run_times": {"this_property": ["r²SCAN single point, 2 runs (16 atoms): 9 s (3×3×3 k-mesh) and 20 s (108 k-points) on 4 vCPUs (AMD EPYC).", "r²SCAN single point with band energies, 2 runs (16 atoms, 3×3×3 k-mesh): 11 s (bands at 31 k-points) and 14 s (bands at 56 k-points) on 16 vCPUs (AMD EPYC).", "r²SCAN single point with band energies (16 atoms, 3×3×3 k-mesh, bands at 15 k-points): 15 s on 4 vCPUs (AMD EPYC).", "r²SCAN+SOC single point with band energies (16 atoms, 3×3×3 k-mesh, with a search for the band edges over many further k-points): 16 s on 16 vCPUs (AMD EPYC).", "Together these used 14 vCPU-minutes."]}}